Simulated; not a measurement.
{"formula": "Sr2AuZn2", "space_group": "Amm2", "property": "Bader charges", "method": {"name": "r²SCAN, with Bader's analysis of the density", "program": "our DFT code", "known_error": "In our tests on over 100 crystals, our DFT code's and VASP's mean charges of an element differed by 0.01 e in the median, and by about 0.3 e at most, in perchlorates, where our DFT code's match a calculation with all the electrons."}, "notes": ["Sites are numbered by element in the order of the structure's list, and are given only where an element's atoms differ by 0.05 e or more.", "A Bader charge is not an oxidation state: in a salt it's usually smaller, and in an alloy it also counts how the atoms share the space.", "Our own script averages the atoms' charges, and gives any maximum of the density on a bond between two like atoms of a non-metal or metalloid to those atoms.", "Electrons between the atoms, as in an electride, count as an atom's unless the density has a maximum there.", "The values leave out spin–orbit coupling."], "structure": {"cell": {"a": 4.249, "b": 4.402, "c": 14.283}, "sites": [["Sr", "2a", 0, 0, 0], ["Sr", "2a", 0, 0, 0.2527], ["Au", "2b", 0.5, 0, 0.43], ["Zn", "2b", 0.5, 0, 0.6259], ["Zn", "2b", 0.5, 0, 0.8196]], "relaxed_in": "r²SCAN", "starting_structure": "a calculated one from the Alexandria database"}, "values": {"mean_charges_e": {"Sr": 1.32, "Au": -1.32, "Zn": -0.66}, "charges_of_unlike_sites_e": {"Zn1": -0.84, "Zn2": -0.48}, "mean_basin_volumes_Å3": {"Sr": 21.0, "Au": 32.8, "Zn": 29.4}}, "ground_state": {"method": "r²SCAN", "program": "our DFT code", "energy_above_hull_meV_per_atom": 69, "magnetic_order": "none"}, "notes_on_the_results": {"notes": ["The remaining notes are on the crystal's structure and ground state.", "Another structure of this formula, one from Alexandria in space group C2/m, lies 42 meV per atom below the crystal."]}, "run_times": {"this_property": ["Our DFT code, r²SCAN single point with Bader charges (5 atoms, 672 k-points): 26 s on 4 vCPUs (AMD EPYC)."]}}